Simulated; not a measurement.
{"formula": "Ba8CoTi3Si8O32", "space_group": "P4", "property": "effective masses", "method": {"name": "r²SCAN+U without spin–orbit coupling or phonons, as the bare bands' conductivity masses, averaged over each edge's carriers at 300 K", "program": "The DFT code and BoltzTraP2 26.3.1"}, "notes": ["A carrier's mass is the harmonic mean over directions.", "The distance to the next band is the least at one k-point, among the states within 0.1 eV of the edge.", "A density-of-states mass is that of one band with both spins which would hold as many carriers.", "The moments are held in their order, which a real crystal may have lost at 300 K. Another order, even of nearly the same energy, can halve or double a heavy mass.", "Values are capped at 50 mₑ. A heavier mass is only rough, and the interpolation's noise can make it far too light.", "The calculated cell is nearly 2 copies of a smaller one. That folds the bands, so the next band can be the same one, brought from another wavevector.", "These masses can depend strongly on the U, and with the same U two codes differed by a quarter in one of our tests. Real carriers in such a crystal may hop as small polarons, which are left out.", "The remaining notes are on the crystal's structure and ground state.", "In our tests on oxides, the gap in r²SCAN with a U missed measured ones by 0.5 eV on average, and was about as often too wide as too narrow.", "r²SCAN+U can choose the wrong magnetic order, or give one to a crystal that really has none."], "caution": "Some of these results are doubtful; see the notes after them.", "structure": {"cell": {"a": 12.072, "c": 5.23}, "sites": [["Ba", "4d", 0.0771, 0.2507, 0], ["Ba", "4d", 0.2496, 0.5774, 0.0014], ["Co", "1a", 0, 0, 0.5539], ["Ti", "1b", 0.5, 0.5, 0.5434], ["Ti", "2c", 0, 0.5, 0.5394], ["Si", "4d", 0.1208, 0.7527, 0.52], ["Si", "4d", 0.2503, 0.378, 0.5189], ["O", "1a", 0, 0, 0.2268], ["O", "1b", 0.5, 0.5, 0.2201], ["O", "2c", 0, 0.5, 0.2157], ["O", "4d", 0.0647, 0.8591, 0.6595], ["O", "4d", 0.0644, 0.6433, 0.6469], ["O", "4d", 0.1223, 0.7542, 0.2156], ["O", "4d", 0.1426, 0.4359, 0.6491], ["O", "4d", 0.2509, 0.3769, 0.2145], ["O", "4d", 0.2497, 0.7508, 0.6336], ["O", "4d", 0.3581, 0.4339, 0.6527]], "relaxed_in": "r²SCAN+U (U = 2.3 eV on Co and 1.4 eV on Ti)", "starting_structure": "a calculated one from the Materials Project"}, "values": {"electron_mass_mₑ": "over 50", "electron_masses_by_direction_mₑ": {"in the ab plane": "over 50", "along c": "over 50"}, "electron_density_of_states_mass_mₑ": 20, "effective_density_of_conduction_states_at_300_K_per_cm3": 2.2e+21, "distance_to_the_next_conduction_band_of_its_spin_eV": 0.0, "distance_to_the_conduction_bottom_of_the_other_spin_eV": 2.51, "hole_mass_mₑ": 6.3, "hole_masses_by_direction_mₑ": {"in the ab plane": 5.7, "along c": 7.8}, "hole_density_of_states_mass_mₑ": 2.6, "effective_density_of_valence_states_at_300_K_per_cm3": 1.1e+20, "distance_to_the_next_valence_band_of_its_spin_eV": 0.03, "distance_to_the_valence_top_of_the_other_spin_eV": 0.07}, "ground_state": {"method": "r²SCAN+U", "program": "dft", "energy_above_hull_meV_per_atom": 20, "magnetic_order": "ferromagnetic", "kind_of_order_is_decided_in_this_method": false}, "notes_on_the_results": {"notes": ["Electrons: 2000 mₑ in the ab plane and 410 along c, with a harmonic mean of 870. Their density-of-states mass, that of one band with both spins which would hold as many carriers as all their valleys do, is 19.6 mₑ. Two bands of one spin meet at the edge, to within 5 meV. The other spin's edge lies about 2.51 eV higher.", "The gap of these bands, 1.88 eV, is well under HSE06's, 3.19, but HSE06 can overstate the gaps of such compounds, so either may be the nearer.", "The remaining notes are on the crystal's structure and ground state.", "The magnetic order is undecided, since the lowest states are too close to rank with confidence."], "on_the_method": {"known_error": "We have no test on magnets or on bands as narrow as its electrons' and holes', whose masses depend strongly on the functional and the U, and whose real carriers often hop as small polarons."}}, "run_times": {"this_property": ["r²SCAN+U single point with band energies, 7 runs (52 atoms, 64 k-points, spin-polarised): from 73 s (bands at 16 k-points) to 7.1 min (bands at 160 k-points) on 16 vCPUs (AMD EPYC), summing to 31 min.", "BoltzTraP2, band interpolation and Boltzmann transport (52 atoms, 23 bands, 105 irreducible k-points): 4 s on 4 vCPUs (Intel Xeon).", "Together these used 8.2 vCPU-hours."]}}